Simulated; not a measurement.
{"formula": "LiTaF6", "space_group": "R-3", "property": "point defect", "of": {"defect": "Mo on Ta's site"}, "method": {"name": "r²SCAN supercell at one k-point, searched from several starting structures in PBEsol, corrected for its size, and set against HSE06's band edges", "program": "VASP 6.6.1, with our DFT code for the band edges and the permittivity, and pydefect 0.10.1 for the correction"}, "notes": ["Charges from +1 to −3 were calculated, in a supercell of 64 atoms whose images lie 10.4 Å apart. There, at one mean-value k-point, away from Γ, VASP relaxed 18 defect structures with PBEsol, and then, with r²SCAN, the best at each charge that the defect held. A relaxation stops, often at its first step in the second functional, once it is predicted to gain under 4 meV more in the first or 8 meV in the second, and that gain is counted. One that runs out of steps may have up to 50 meV left. The size correction (after Kumagai and Oba) uses a static permittivity of 6.0 to 6.3 by axis.", "The band edges are HSE06's, by our DFT code, 8.6 eV apart. Aligned by the mean electrostatic potential, HSE06's valence-band top lies 1.07 eV below r²SCAN's, and its conduction-band bottom 0.47 eV above r²SCAN's, whose gap is 7.08 eV with the supercell's settings. These values leave out spin–orbit coupling, which narrows the ground state's gap by 0.15 eV. Unless it is said below, a deep level stays put while those edges move, so its depth changes by that edge's shift.", "Each charge's spin was chosen at a k-point that splits degenerate levels, and in PBEsol unless another came close there, so a higher one may be the true one. Only the nearest neighbours are listed, so longer bonds may be left out.", "The remaining notes are on the crystal's structure and ground state.", "The gap of a halide in r²SCAN is typically 25 to 35% too narrow, by our tests.", "With spin–orbit coupling a gap in r²SCAN is usually too narrow, so it needn't be nearer the real one than the gap without."], "caution": "Some of these results are doubtful; see the notes after them.", "structure": {"cell": {"a": 5.205, "c": 13.618}, "sites": [["Li", "3a", 0, 0, 0], ["Ta", "3b", 0, 0, 0.5], ["F", "18f", 0.0088, 0.4023, 0.2475]], "relaxed_in": "r²SCAN", "starting_structure": "a calculated one from the Materials Project"}, "values": {"stable_charges": null, "transition_levels": null, "formation_energy_with_fermi_level_at_valence_band_top_eV": null, "formation_energy_with_fermi_level_in_mid_gap_eV": null}, "ground_state": {"method": "r²SCAN", "program": "our DFT code", "energy_above_hull_meV_per_atom": 0, "magnetic_order": "none"}, "notes_on_the_results": {"notes": ["The defect's levels aren't settled, since at a charge of −2 and −3 a run didn't finish or didn't settle.", "The study goes on without counting those runs of the defect, so none of the numbers below is settled. That leaves no calculated state at a charge of −2 and −3, though one there may be stable. It may lie far lower, so any formation energy below may be far too high, and any charge beyond those that were calculated is a guess. As the Fermi level rises through the gap, the defect's charge goes from +1 to 0, then −1. (+1/0) lies 4.32 eV above the valence-band top and 4.29 eV below the conduction-band bottom. (0/−1) lies 6.46 eV above the valence-band top and 2.15 eV below the conduction-band bottom. A missing state could only deepen the donor level.", "At a charge of +1, it has 6 F at 1.84 Å, where Ta had 6 F at 1.91 Å. At a charge of 0, with one unpaired electron and 88% of the atoms' spin on one Mo, it has 6 F at 1.89 Å, where Ta had 6 F at 1.91 Å. At a charge of −1, with two unpaired electrons and 90% of the atoms' spin on one Mo, it has 6 F at 1.96 Å, where Ta had 6 F at 1.91 Å.", "Formation energy, not settled: −0.09 eV with the Fermi level in mid-gap (−4.39 eV at the valence-band top and −2.22 eV at the conduction-band bottom), under the conditions of growth that favour the defect most, with chemical potentials, counted from the elements at 0 K, of −1.48 eV for Mo and −6.50 eV for Ta, in equilibrium with solid LiMoF₆ (structure by analogy). Where the energy is below zero, the defect would form until it had moved the Fermi level.", "At a charge of 0 the defect can capture a hole from the valence-band top, which frees 4.32 eV. Its luminescence isn't settled, since its levels aren't, so these numbers are only for information. The atoms then move, by 2.1 amu^½ Å in mass-weighted distance, and give 1.35 eV to phonons, so the emission peaks at 2.98 eV. Of that relaxation, 0.68 eV is the correction for the cell's size, mostly for the ions' polarisation beyond it. The motion and its forces are only those within the cell. By the forces that set off that motion, the phonons' mean energy is 70 meV, and so the Huang–Rhys factor is 19. That makes the band 0.72 eV wide at half its height in the cold, and 0.77 eV at 300 K. The two states' parabolas cross 1.6 eV up, which is the classical barrier to capture without light. Any error in HSE06's gap passes into these energies.", "At a charge of −2 and −3 at least one starting structure didn't settle, or rearranged the whole cell, and is left out. Where Mo has a partly filled d or f shell, its levels are less sure, since r²SCAN misplaces such a shell."], "on_the_method": {"known_error": "Twenty donors' levels were 0.15 eV from measured ones on average, but the seven deeper than 0.1 eV were 0.4 off and the worst 1.4; formation energies were 0.5 eV off for Schottky and Frenkel pairs, nearly all in halides, and a like calculation of neutral oxygen vacancies was 0.8 eV off."}}, "run_times": {"this_property": ["Our DFT code, r²SCAN single point (8 atoms, 98 k-points): 5 s on 4 vCPUs (AMD EPYC).", "Our DFT code, HSE06 single point with band energies (8 atoms, 4×4×4 k-mesh, bands at 1 k-point): 12 s on 16 vCPUs (AMD EPYC).", "Our DFT code, r²SCAN single point with band energies (8 atoms, 6×6×6 k-mesh, bands at 4 k-points): 6 s on 4 vCPUs (AMD EPYC).", "Our DFT code, r²SCAN DFPT Γ-point phonons, permittivity and Born charges with their ground state (8 atoms, 98 k-points, further k-points of its own for the field's response): 13 s on 16 vCPUs (AMD EPYC).", "pydefect, finite-size charge corrections, 13 runs: 2 to 3 s each on 4 vCPUs (AMD EPYC), summing to 32 s.", "Its runs, timed or not, include those on the perfect crystal, and any on an element, but not those behind its hull of competing phases."]}}